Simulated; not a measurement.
{"formula": "RaPb3F8", "space_group": "I4/mmm", "property": "band gap", "method": {"name": "HSE06, without phonons or spin–orbit coupling, but for the values that name the coupling", "program": "dft", "known_error": "In our tests on ten halides of Tl or Pb, HSE06 without spin–orbit coupling missed the measured gap by 0.3 eV on average, either way."}, "notes": ["The change that spin–orbit coupling makes to the gap is from HSE06 made self-consistent with it.", "In our tests on five halides of Tl or Pb, HSE06's gap with the coupling was 0.4 to 1.0 eV narrower than the measured one.", "Coordinates of k are in the reciprocal axes of the conventional cell.", "The remaining notes are on the crystal's structure and ground state.", "Nearly all the compounds of Ra from which the hull is built are copies of like elements' compounds, so a missing competing phase is likelier than usual."], "values": {"band_gap_eV": 5.72, "gap_type": "indirect", "valence_top_at": "Γ", "conduction_bottom_at": "zone-boundary point k = (0, 0, 1)", "least_direct_gap_eV": 5.86, "least_direct_gap_at": "zone-boundary point k = (0, 0, 1)", "band_gap_with_spin_orbit_eV": 5.34, "least_direct_gap_with_spin_orbit_eV": 5.48}, "structure": {"cell": {"a": 6.042, "c": 12.045}, "sites": [["Ra", "2a", 0, 0, 0], ["Pb", "2b", 0, 0, 0.5], ["Pb", "4d", 0, 0.5, 0.25], ["F", "16m", 0.2398, 0.2398, 0.3704]], "relaxed_in": "r²SCAN", "starting_structure": "a guess, made by putting other elements into another crystal's structure, with its cell estimated from like compounds, by learned potentials and a fit to DFT's volumes"}, "ground_state": {"method": "r²SCAN", "program": "dft", "energy_above_hull_meV_per_atom": 12, "band_gap_eV": 4.83, "band_gap_with_spin_orbit_eV": 4.45, "magnetic_order": "none"}, "run_times": {"this_property": ["HSE06 single point with band energies (12 atoms, 3×3×3 k-mesh, bands at 6 k-points): 18 s on 16 vCPUs (Intel Xeon).", "HSE06 single point (12 atoms, 16 k-points): 6 s on 16 vCPUs (Intel Xeon).", "HSE06+SOC single point (12 atoms, 16 k-points): 2.1 min on 32 vCPUs (AMD EPYC).", "Together these used 73 vCPU-minutes."]}}